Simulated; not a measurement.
{"material": "amorphous Ti₄₀Al₃₅C₂₅", "nominal_atomic_percent": {"Al": 35, "C": 25, "Ti": 40}, "how_its_cells_were_made": "The learned potential PET-MAD-S 1.6 cooled 6 melts of about 100 atoms (starting temperature 3000 to 3300 K) at 82 to 280 K/ps, with its pressure corrected to DFT's, to 45% of their starting temperature, and then to 300 K in a few ps. VASP, in r²SCAN at one k-point, without spin, then relaxed each glass's atoms and volume at 0 K. So fast a quench leaves more disorder than a real glass has, and the composition may really crystallise or unmix.", "cells": 6, "density": {"method": "The volume that VASP's r²SCAN gave after the learned potential's quench.", "known_error": "Against 31 measured amorphous metals it was 3% high on average, and its root-mean-square error in a change was 9%.", "g_per_cm3": 3.78}, "resistivity": {"method": "Calculated by the Kubo–Greenwood formula, in r²SCAN without spin, by our plane-wave PAW DFT code, at 500 eV on a shifted 3×3×3 mesh. The formula's delta function is broadened to a half-width of 0.1 eV at 1/e of its height. The cells' conductivities are averaged over the axes and then over the cells. The structure is VASP's relaxed one, with no thermal motion, so the temperature enters only by the Fermi function. Spin–orbit coupling, localisation beyond the cell, and a real sample's impurities, voids and surfaces are left out.", "known_error": "It narrowly missed our bar on 93 measured amorphous metals with under 40% of Mn, Fe and Co. It was about 10% low on average, and the root-mean-square error of the logarithm was 26% (32% among films), against 53% for one constant. By a split made afterwards, the 71 that are based on transition metals give 21% against 28%, with 83% of clearly different pairs in the right order, where our bar is 85%. All ten that measure over 300 µΩ cm came out at 0.4 to 0.7 of that. Only one of the 93 held nitrogen, and none was a boride or phosphide of an early transition metal.", "numerical_tests": "In tests on other cells, a 4×4×4 mesh moved seven resistivities by −2 to +7%. In PBEsol, 200 atoms moved three glasses' by about 1%, and raised a better conductor's by 19%. Our own sum on VASP's matrix elements agreed within 3% in three cells, in r²SCAN and PBEsol.", "cautions": ["Some of these results are doubtful; see the notes after them."], "at_300_k_microohm_cm": 221.0, "its_standard_error_over_the_cells": 6.0, "by_cell_microohm_cm": {"1": 214.0, "2": 217.0, "3": 242.0, "4": 205.0, "5": 215.0, "6": 235.0}, "at_other_broadenings_microohm_cm": {"0.05 eV": 240.0, "0.2 eV": 216.0, "0.4 eV": 207.0}, "notes_on_the_results": {"cautions": ["In cells 1, 2, 3, 4 and 6, the program found no broadening at which the conductivity is level at 300 K.", "The ten checked alloys that were calculated at over 200 µΩ cm came out at 0.5 to 1.4 of their measured values, and mostly too low."]}}, "thermal_conductivity": {"method": "The electrons' part is from the same Kubo–Greenwood sums, in r²SCAN without spin, by our plane-wave PAW DFT code. The vibrations' part is by the harmonic theory of Allen and Feldman, in r²SCAN without spin, by our plane-wave PAW DFT code. That relaxed the atoms of cells 1 and 2 again, and found the force constants by perturbation theory, at 500 eV and Γ with the levels smeared by 0.2 eV. They were interpolated to 4×4×4 wavevectors, and the theory's delta function was given a standard deviation of 0.88 to 0.94 meV. The structure is frozen at every temperature. Anharmonicity and the long free paths of sound waves are left out.", "known_error": "It failed our check on 17 totals from laboratories, with a root-mean-square error of the logarithm of 44%, against 42% for a guess from one resistivity for all. Without one paper's three Fe–Sn films, whose values are indirect, those are 27 and 39%. By a split made afterwards, the seven non-magnetic ones, all bulk glasses of Zr or Pd, give 9 and 15%, but are too few to judge by. The electrons' part has the resistivity's error. In five non-magnetic glasses the vibrations' part was 0.4 to 0.8 of what the measured total leaves after the Wiedemann–Franz law. Only room temperature was compared.", "cautions": ["Some of these results are doubtful; see the notes after them."], "total_at_300_k_w_per_m_k": 4.16, "electrons_part_at_300_k_w_per_m_k": 3.33, "their_lorenz_number_v2_per_k2": 2.45e-08, "vibrations_part_at_300_k_w_per_m_k": 0.83, "total_by_temperature_w_per_m_k": {"100 K": 1.62, "150 K": 2.33, "200 K": 2.97, "250 K": 3.58, "300 K": 4.16, "400 K": 5.31, "500 K": 6.45, "600 K": 7.59}, "notes_on_the_results": {"cautions": ["In cells 1 and 2, some interpolated modes away from Γ are imaginary, and are left out."]}}, "thermopower": {"method": "The same Kubo–Greenwood sums, in r²SCAN without spin, by our plane-wave PAW DFT code.", "known_error": "It isn't converged in the mesh or the broadening, and halving or doubling that flipped its sign in about a third of 270 alloys. In three papers' nine glasses, eight of them based on Ca or Ga, its sign was right, and its root-mean-square error was 4 µV/K, against 6 for guessing zero. It didn't follow their changes with composition.", "at_300_k_microvolt_per_k": 2.2, "its_standard_error_over_the_cells": 1.0, "at_other_broadenings_microvolt_per_k": {"0.05 eV": 3.7, "0.2 eV": 0.6}}, "density_of_states": {"method": "Our sums over the same levels, in r²SCAN without spin, by our plane-wave PAW DFT code, each broadened by exp(−x²/s²) with s = 0.15 eV, and counting both spins.", "known_error": "It wasn't checked against measurements. A measured Sommerfeld coefficient is larger than the bare one, by the electrons' coupling to vibrations and spins.", "at_the_fermi_level_per_ev_and_atom": 0.5, "bare_sommerfeld_coefficient_mj_per_k2_and_mole_of_atoms": 1.2, "by_depth_below_the_fermi_level_per_ev_and_atom": {"0.5 eV": 0.57, "1 eV": 0.5, "1.5 eV": 0.43, "2 eV": 0.45, "2.5 eV": 0.5, "3 eV": 0.61, "3.5 eV": 0.55, "4 eV": 0.46, "4.5 eV": 0.4, "5 eV": 0.33, "5.5 eV": 0.28, "6 eV": 0.24, "6.5 eV": 0.21, "7 eV": 0.16, "7.5 eV": 0.14, "8 eV": 0.1}}, "thermodynamics": {"method": "Our harmonic sums over the modes of cells 1 and 2, in r²SCAN without spin, by our plane-wave PAW DFT code, at constant volume and with no part for electrons or spins.", "known_error": "They weren't checked against measurements. They leave out anharmonicity, expansion, the glass transition and the configurational entropy.", "heat_capacity_j_per_g_k": {"100 K": 0.273, "150 K": 0.423, "200 K": 0.524, "250 K": 0.592, "300 K": 0.639, "400 K": 0.695, "500 K": 0.725, "600 K": 0.743}, "vibrational_entropy_at_300_k_j_per_k_and_mole_of_atoms": 21.1, "zero_point_energy_mev_per_atom": 59.1}, "notes_on_the_results": {"remarks": ["2 of the 6 melts showed Bragg peaks at first, and ended amorphous only when cooled again, faster."]}, "run_times": ["r²SCAN ground state and Kubo–Greenwood sums in our DFT code, 6 runs (97 to 103 atoms): 117 to 146 s each on 16 vCPUs (AMD EPYC).", "r²SCAN relaxation, perturbation theory and Allen–Feldman sums in our DFT code, 2 runs (97 to 103 atoms): 327 to 438 s each on 16 vCPUs (AMD EPYC)."]}